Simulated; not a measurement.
{"formula": "EuRe2O8", "space_group": "P-3m1", "property": "magnetocrystalline anisotropy and orbital moments", "method": {"name": "r²SCAN with spin–orbit coupling, by second variation with a local stand-in for r²SCAN's exchange–correlation kernel in the spins' response", "program": "dft", "known_error": "On insulators of Gd and Eu in our tests, the results that passed our checks missed the measured anisotropy by up to 0.4 meV for each such atom."}, "notes": ["These values belong to the calculated collinear order, which may well not be the real one, and another order would have others.", "The finest k-mesh has 1,944 points, with 104 empty bands and a smearing of 0.1 eV.", "An element's sites are numbered as they come in the structure.", "The remaining notes are on the crystal's structure and ground state.", "r²SCAN can make the volume of a compound of divalent Eu 5% too small.", "r²SCAN puts europium's filled 4f states too high, so the real gap may be much wider than r²SCAN's.", "r²SCAN+rVV10 can choose the wrong magnetic order, or give one to a crystal that really has none."], "caution": "Some of these results are doubtful; see the notes after them.", "structure": {"cell": {"a": 6.465, "c": 4.835}, "sites": [["Eu", "1a", 0, 0, 0], ["Re", "2d", "1/3", "2/3", 0.3632], ["O", "2d", "1/3", "2/3", 0.7175], ["O", "6i", 0.1852, 0.8148, 0.2552]], "relaxed_in": "r²SCAN+rVV10", "starting_structure": "a calculated one from the Alexandria database"}, "values": {"anisotropy_constant_MJ_per_m3": null}, "ground_state": {"method": "r²SCAN+rVV10", "program": "dft", "energy_above_hull_meV_per_atom": 2, "magnetic_order": "ferromagnetic", "kind_of_order_is_decided_in_this_method": false}, "notes_on_the_results": {"notes": ["None of the figures below is given as a value, since in r²SCAN Eu's f shell has an orbital moment of 0.49 μB against its spin, so it isn't just half filled, and semilocal functionals misjudge f levels that lie so near the Fermi level.", "Spin–orbit coupling is added to the collinear state by second variation. In r²SCAN the spin moments within atomic spheres are Eu 6.54, Re 0.05 μB. The net spin moment gives μ₀M = 0.47 T. Without spin–orbit coupling, and on a rough k-mesh, the gap is about 0.2 eV.", "The easy axis comes out as c. Spins at right angles to it, along a, cost 2.20 meV per magnetic atom more, so K = 2.01 MJ/m³, to within about 0.42 from the k-points and their smearing.", "Orbital moments within atomic spheres, in second variation, with the spins along c and then along a, and positive where parallel to the atom's spin: Eu −0.495 and −0.445; Re −0.011 and −0.010; O1 −0.005 and 0.002 μB.", "Nor is the anisotropy settled, since in the self-consistent runs with spin–orbit coupling it has next to no gap.", "The remaining notes are on the crystal's structure and ground state.", "The crystal's relaxation moved far from the starting structure.", "The magnetic order is undecided, since the lowest states are too close to rank with confidence."]}, "run_times": {"this_property": ["r²SCAN single point with force-theorem magnetic anisotropy, 2 runs (11 atoms, 243 k-points, spin-polarised): 39 s and 2.2 min (1,944-point k-mesh for the non-self-consistent bands) on 16 vCPUs (Intel Xeon).", "pymatgen, Ewald sums of magnetic dipoles: 1 s on 4 vCPUs (AMD EPYC).", "r²SCAN+SOC single point (11 atoms, 1,944 k-points): 8.2 min on 16 vCPUs (Intel Xeon).", "Together these used 2.9 vCPU-hours."]}}